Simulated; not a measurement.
{"formula": "Ce5PrN6", "space_group": "C2/m", "property": "Bader charges", "method": {"name": "r²SCAN, with Bader's analysis of the density", "program": "our DFT code", "known_error": "In our tests on ten compounds of lanthanides with 4f in the core, our DFT code's charge on the lanthanide was 0.03 to 0.08 e higher than VASP's, and no other element's differed by more."}, "notes": ["A Bader charge is not an oxidation state: in a salt it's usually smaller, and in an alloy it also counts how the atoms share the space.", "Our own script averages the atoms' charges, and gives any maximum of the density on a bond between two like atoms of a non-metal or metalloid to those atoms.", "Electrons between the atoms, as in an electride, count as an atom's unless the density has a maximum there.", "The remaining notes are on the crystal's structure and ground state.", "Pr is calculated as trivalent, with its 4f electrons held in the core, so their moment and levels are left out. Its PAW file is pslibrary's, regenerated with an added f projector that was set by agreement with VASP.", "r²SCAN leaves the 4f electron of trivalent Ce at the Fermi level, which can make an insulator a metal. A partly filled 4f shell has several states in r²SCAN, and a calculation can end in one that is up to 0.1 eV per atom above the lowest.", "r²SCAN can give a metal moments that are too large, or that the real one lacks, and can choose the wrong order."], "caution": "The crystal's structure or ground state is in some doubt; see the notes after the results.", "values": {"mean_charges_e": {"Ce": 1.78, "Pr": 1.7, "N": -1.77}, "mean_basin_volumes_Å3": {"Ce": 18.1, "Pr": 18.7, "N": 14.9}}, "structure": {"cell": {"a": 6.244, "b": 10.811, "c": 6.244, "beta": 109.49}, "sites": [["Ce", "2a", 0, 0, 0], ["Ce", "4g", 0, 0.3332, 0], ["Ce", "4h", 0, 0.1666, 0.5], ["Pr", "2d", 0, 0.5, 0.5], ["N", "4i", 0.2424, 0, 0.7551], ["N", "8j", 0.2435, 0.1712, 0.2443]], "relaxed_in": "r²SCAN", "starting_structure": "a calculated one from the Alexandria database"}, "ground_state": {"method": "r²SCAN", "program": "our DFT code", "energy_above_hull_meV_per_atom": 2, "magnetic_order_without_the_4f_moments_of_Pr": "ferromagnetic", "kind_of_order_is_decided_in_this_method": false}, "notes_on_the_results": {"notes": ["The remaining notes are on the crystal's structure and ground state.", "The magnetic order is undecided, since the lowest states are too close to rank with confidence."]}, "run_times": {"this_property": ["Our DFT code, r²SCAN single point with Bader charges (12 atoms, 8×8×8 k-mesh, spin-polarised): 77 s on 16 vCPUs (Intel Xeon)."]}}